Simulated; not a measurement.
{"formula": "LiScS2", "space_group": "R-3m", "property": "elastic stiffness", "method": {"name": "r²SCAN, from the stresses under strains of about 1% with the atoms relaxed, at 0 K", "program": "dft", "known_error": "In our tests of r²SCAN on semiconductors and insulators without moments, the bulk modulus was typically 6% from the measured one (167 crystals), and the shear modulus 4%, mostly too high (57)."}, "notes": ["The constants are the independent ones, in Voigt's notation, with x along a and y in the plane of a and b.", "The first three moduli are a polycrystal's, as Hill's means of Reuss's and Voigt's bounds, and they give the sound speeds and the Debye temperature. The hydrostatic bulk modulus is a single crystal's, in the limit of zero pressure. The minimum conductivity is Cahill's estimate of what vibrations alone would carry in the same solid fully disordered, at high temperature, and isn't the crystal's.", "An elastically stable crystal can still have unstable vibrations.", "The remaining notes are on the crystal's structure and ground state.", "The gap in r²SCAN is typically 20 to 30% too narrow, by our tests."], "structure": {"cell": {"a": 3.691, "c": 18.228}, "sites": [["Li", "3a", 0, 0, 0], ["Sc", "3b", 0, 0, 0.5], ["S", "6c", 0, 0, 0.2466]], "relaxed_in": "r²SCAN", "starting_structure": "a calculated one from the Materials Project"}, "values": {"bulk_modulus_GPa": 58.9, "shear_modulus_GPa": 39.4, "young_modulus_GPa": 96.6, "poisson_ratio": 0.23, "elastically_stable": true, "elastic_constants_GPa": {"C11": 140, "C12": 34.2, "C13": 24.4, "C33": 94.7, "C44": 27.9, "C14": -2.2}, "density_g_per_cm3": 2.69, "hydrostatic_bulk_modulus_GPa": 57.6, "bulk_modulus_bounds_GPa": [57.6, 60.2], "shear_modulus_bounds_GPa": [37.5, 41.3], "universal_anisotropy_index": 0.55, "bulk_over_shear_modulus": 1.49, "young_moduli_along_x_y_z_GPa": [128, 128, 87.9], "linear_compressibilities_along_x_y_z_per_TPa": [4.58, 4.58, 8.2], "longitudinal_sound_speed_km_per_s": 6.44, "transverse_sound_speed_km_per_s": 3.83, "mean_sound_speed_km_per_s": 4.24, "debye_temperature_K": 482, "minimum_lattice_thermal_conductivity_W_per_m_K": 1.1}, "ground_state": {"method": "r²SCAN", "program": "dft", "energy_above_hull_meV_per_atom": 0, "magnetic_order": "none"}, "run_times": {"this_property": ["r²SCAN relaxation in a fixed cell for the elastic constants, 5 runs (4 atoms, 256 k-points): from 7 s to 12 s (both of those: 3 steps) on 4 vCPUs (AMD EPYC), summing to 48 s."]}}